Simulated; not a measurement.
{"series": "on hydroxylated bixbyite In₂O₃(111), with 3.4 bridging OH per nm²: a precursor of In binds at O–H and loses Me as CH₄", "what_changes": "the rest of the precursor", "about": "These values are gathered from the members' own records, and the series may have further members that aren't given here. A pair of members is compared in the methods that have both. The methods disagree on it if two put it in opposite orders, each by more than any stated margin, and it's otherwise too close to tell if one is within that margin. Signs are counted likewise. A percentage is null where the mean size is within the margin. Agreement between methods doesn't show that they're right.", "quantities": [{"quantity": "the barrier from the lowest earlier minimum on the surface to the saddle, in eV", "methods_and_checks": ["Plane-wave PAW DFT on slabs in the DFT code, with no zero-point terms. A learned potential proposed the structures, r²SCAN+rVV10 converged them, and any other method is a single point on those. This sort of step missed our check against measurements. Against 4 measured apparent activation energies, of silanes with silica's OH and of water with Al–CH₃, with zero-point terms added, r²SCAN+rVV10 was off by 0.27 eV on average (31% of their mean size), and too low in 2. On the same structures the error was 0.26 eV (30%) in HSE06-D3(BJ), 0.28 eV (33%) in rev-vdW-DF2, 0.48 eV (56%) in RPBE. Of 5 differences over 0.3 eV between those cases, r²SCAN+rVV10 had the right sign in 3, and was off by 0.45 eV (55%) on average. One reference was measured in supercritical CO₂, and one is our slope through two measured rates. No barrier of a metal precursor, or on a nitride, was checked. As a rough test of energies, one molecule's ligand exchanges in r²SCAN+rVV10 released this share of a whole cycle's measured heat, which includes the film's condensation: 72% for Al₂O₃. RPBE has no dispersion term, so can put a state that dispersion binds, as it does a large adsorbed molecule, far too high. The methods' agreement is therefore also counted without it."], "members": [{"member": "InMe₂(OiPr) monomer", "r²SCAN+rVV10": 1.54, "HSE06-D3(BJ)": 1.61, "rev-vdW-DF2": 1.41, "RPBE": 1.29, "ωB97M-V": 1.8}, {"member": "InMe₂(dmp)", "note": "Its own record lists a doubt. Its path starts with a bond already parted, so its barrier may be only a later part's.", "r²SCAN+rVV10": 0.75, "HSE06-D3(BJ)": 0.87, "rev-vdW-DF2": 0.64, "RPBE": 0.64}, {"member": "InMe₂Cl monomer", "note": "Its own record lists a doubt.", "r²SCAN+rVV10": 1.42, "HSE06-D3(BJ)": 1.46, "rev-vdW-DF2": 1.21, "RPBE": 0.95, "ωB97M-V": 1.7}, {"member": "InMe₃", "note": "Its own record lists a doubt. Its largest rise ends at a product far above its lowest.", "r²SCAN+rVV10": 0.78, "HSE06-D3(BJ)": 0.89, "rev-vdW-DF2": 0.59, "RPBE": 0.47, "ωB97M-V": 1.05}], "agreement": {"margin": 0.03, "all methods but RPBE": {"on_each_member's_sign": {"agree": 4, "disagree": 0}, "on_each_pair's_order": {"agree": 5, "disagree": 0, "too_close_to_tell": 1}}, "all methods": {"on_each_member's_sign": {"agree": 4, "disagree": 0}, "on_each_pair's_order": {"agree": 5, "disagree": 0, "too_close_to_tell": 1}}, "HSE06-D3(BJ) against r²SCAN+rVV10": {"on_each_member's_sign": {"agree": 4, "disagree": 0}, "on_each_pair's_order": {"agree": 5, "disagree": 0, "too_close_to_tell": 1}, "mean_difference": 0.085, "mean_absolute_difference_as_percent_of_the_mean_size": 7.6, "mean_absolute_difference_in_changes_between_members_as_percent_of_their_mean_size": 9.3}, "rev-vdW-DF2 against r²SCAN+rVV10": {"on_each_member's_sign": {"agree": 4, "disagree": 0}, "on_each_pair's_order": {"agree": 5, "disagree": 0, "too_close_to_tell": 1}, "mean_difference": -0.16, "mean_absolute_difference_as_percent_of_the_mean_size": 14.3, "mean_absolute_difference_in_changes_between_members_as_percent_of_their_mean_size": 12.0}, "ωB97M-V against r²SCAN+rVV10": {"on_each_member's_sign": {"agree": 3, "disagree": 0}, "on_each_pair's_order": {"agree": 3, "disagree": 0}, "mean_difference": 0.27, "mean_absolute_difference_as_percent_of_the_mean_size": 21.7, "mean_absolute_difference_in_changes_between_members_as_percent_of_their_mean_size": 2.6}, "RPBE against r²SCAN+rVV10": {"on_each_member's_sign": {"agree": 4, "disagree": 0}, "on_each_pair's_order": {"agree": 5, "disagree": 0, "too_close_to_tell": 1}, "mean_difference": -0.285, "mean_absolute_difference_as_percent_of_the_mean_size": 25.4, "mean_absolute_difference_in_changes_between_members_as_percent_of_their_mean_size": 37.9}}}, {"quantity": "the largest rise on the whole way from the reactants to the products, any desorption included, in eV", "methods_and_checks": ["Plane-wave PAW DFT on slabs in the DFT code, with no zero-point terms. A learned potential proposed the structures, r²SCAN+rVV10 converged them, and any other method is a single point on those. This sort of step missed our check against measurements. Against 4 measured apparent activation energies, of silanes with silica's OH and of water with Al–CH₃, with zero-point terms added, r²SCAN+rVV10 was off by 0.27 eV on average (31% of their mean size), and too low in 2. On the same structures the error was 0.26 eV (30%) in HSE06-D3(BJ), 0.28 eV (33%) in rev-vdW-DF2, 0.48 eV (56%) in RPBE. Of 5 differences over 0.3 eV between those cases, r²SCAN+rVV10 had the right sign in 3, and was off by 0.45 eV (55%) on average. One reference was measured in supercritical CO₂, and one is our slope through two measured rates. No barrier of a metal precursor, or on a nitride, was checked. As a rough test of energies, one molecule's ligand exchanges in r²SCAN+rVV10 released this share of a whole cycle's measured heat, which includes the film's condensation: 72% for Al₂O₃. RPBE has no dispersion term, so can put a state that dispersion binds, as it does a large adsorbed molecule, far too high. The methods' agreement is therefore also counted without it."], "members": [{"member": "InMe₂(OiPr) monomer", "r²SCAN+rVV10": 1.54, "HSE06-D3(BJ)": 1.61, "rev-vdW-DF2": 1.41, "RPBE": 1.29, "ωB97M-V": 1.8}, {"member": "InMe₂(dmp)", "note": "Its own record lists a doubt. Its path starts with a bond already parted, so its barrier may be only a later part's.", "r²SCAN+rVV10": 0.75, "HSE06-D3(BJ)": 0.87, "rev-vdW-DF2": 0.64, "RPBE": 0.84}, {"member": "InMe₂Cl monomer", "note": "Its own record lists a doubt.", "r²SCAN+rVV10": 1.42, "HSE06-D3(BJ)": 1.46, "rev-vdW-DF2": 1.21, "RPBE": 0.95, "ωB97M-V": 1.7}, {"member": "InMe₃", "note": "Its own record lists a doubt. Its largest rise ends at a product far above its lowest.", "r²SCAN+rVV10": 0.79, "HSE06-D3(BJ)": 0.89, "rev-vdW-DF2": 0.65, "RPBE": 0.47, "ωB97M-V": 1.05}], "agreement": {"margin": 0.03, "all methods but RPBE": {"on_each_member's_sign": {"agree": 4, "disagree": 0}, "on_each_pair's_order": {"agree": 5, "disagree": 0, "too_close_to_tell": 1}}, "all methods": {"on_each_member's_sign": {"agree": 4, "disagree": 0}, "on_each_pair's_order": {"agree": 5, "disagree": 1}}, "HSE06-D3(BJ) against r²SCAN+rVV10": {"on_each_member's_sign": {"agree": 4, "disagree": 0}, "on_each_pair's_order": {"agree": 5, "disagree": 0, "too_close_to_tell": 1}, "mean_difference": 0.0825, "mean_absolute_difference_as_percent_of_the_mean_size": 7.3, "mean_absolute_difference_in_changes_between_members_as_percent_of_their_mean_size": 9.0}, "rev-vdW-DF2 against r²SCAN+rVV10": {"on_each_member's_sign": {"agree": 4, "disagree": 0}, "on_each_pair's_order": {"agree": 5, "disagree": 0, "too_close_to_tell": 1}, "mean_difference": -0.148, "mean_absolute_difference_as_percent_of_the_mean_size": 13.1, "mean_absolute_difference_in_changes_between_members_as_percent_of_their_mean_size": 10.3}, "ωB97M-V against r²SCAN+rVV10": {"on_each_member's_sign": {"agree": 3, "disagree": 0}, "on_each_pair's_order": {"agree": 3, "disagree": 0}, "mean_difference": 0.267, "mean_absolute_difference_as_percent_of_the_mean_size": 21.3, "mean_absolute_difference_in_changes_between_members_as_percent_of_their_mean_size": 2.7}, "RPBE against r²SCAN+rVV10": {"on_each_member's_sign": {"agree": 4, "disagree": 0}, "on_each_pair's_order": {"agree": 5, "disagree": 1}, "mean_difference": -0.238, "mean_absolute_difference_as_percent_of_the_mean_size": 25.1, "mean_absolute_difference_in_changes_between_members_as_percent_of_their_mean_size": 58.3}}}, {"quantity": "the saddle's energy from the gas, in eV", "methods_and_checks": ["Plane-wave PAW DFT on slabs in the DFT code, with no zero-point terms. A learned potential proposed the structures, r²SCAN+rVV10 converged them, and any other method is a single point on those. This sort of step missed our check against measurements. Against 4 measured apparent activation energies, of silanes with silica's OH and of water with Al–CH₃, with zero-point terms added, r²SCAN+rVV10 was off by 0.27 eV on average (31% of their mean size), and too low in 2. On the same structures the error was 0.26 eV (30%) in HSE06-D3(BJ), 0.28 eV (33%) in rev-vdW-DF2, 0.48 eV (56%) in RPBE. Of 5 differences over 0.3 eV between those cases, r²SCAN+rVV10 had the right sign in 3, and was off by 0.45 eV (55%) on average. One reference was measured in supercritical CO₂, and one is our slope through two measured rates. No barrier of a metal precursor, or on a nitride, was checked. As a rough test of energies, one molecule's ligand exchanges in r²SCAN+rVV10 released this share of a whole cycle's measured heat, which includes the film's condensation: 72% for Al₂O₃. RPBE has no dispersion term, so can put a state that dispersion binds, as it does a large adsorbed molecule, far too high. The methods' agreement is therefore also counted without it."], "members": [{"member": "InMe₂(OiPr) monomer", "r²SCAN+rVV10": -1.25, "HSE06-D3(BJ)": -1.2, "rev-vdW-DF2": -0.83, "RPBE": 0.71, "ωB97M-V": -1.03}, {"member": "InMe₂(dmp)", "note": "Its own record lists a doubt. Its path starts with a bond already parted, so its barrier may be only a later part's.", "r²SCAN+rVV10": -0.71, "HSE06-D3(BJ)": -0.72, "rev-vdW-DF2": -0.56, "RPBE": 0.84}, {"member": "InMe₂Cl monomer", "note": "Its own record lists a doubt.", "r²SCAN+rVV10": -0.77, "HSE06-D3(BJ)": -0.78, "rev-vdW-DF2": -0.55, "RPBE": 0.39, "ωB97M-V": -0.51}, {"member": "InMe₃", "note": "Its own record lists a doubt. Its largest rise ends at a product far above its lowest.", "r²SCAN+rVV10": -0.79, "HSE06-D3(BJ)": -0.7, "rev-vdW-DF2": -0.59, "RPBE": 0.43, "ωB97M-V": -0.51}], "agreement": {"margin": 0.03, "all methods but RPBE": {"on_each_member's_sign": {"agree": 4, "disagree": 0}, "on_each_pair's_order": {"agree": 3, "disagree": 1, "too_close_to_tell": 2}}, "all methods": {"on_each_member's_sign": {"agree": 0, "disagree": 4}, "on_each_pair's_order": {"agree": 1, "disagree": 3, "too_close_to_tell": 2}}, "HSE06-D3(BJ) against r²SCAN+rVV10": {"on_each_member's_sign": {"agree": 4, "disagree": 0}, "on_each_pair's_order": {"agree": 4, "disagree": 0, "too_close_to_tell": 2}, "mean_difference": 0.03, "mean_absolute_difference_as_percent_of_the_mean_size": 4.5, "mean_absolute_difference_in_changes_between_members_as_percent_of_their_mean_size": 22.0}, "rev-vdW-DF2 against r²SCAN+rVV10": {"on_each_member's_sign": {"agree": 4, "disagree": 0}, "on_each_pair's_order": {"agree": 3, "disagree": 0, "too_close_to_tell": 3}, "mean_difference": 0.247, "mean_absolute_difference_as_percent_of_the_mean_size": 28.1, "mean_absolute_difference_in_changes_between_members_as_percent_of_their_mean_size": 50.6}, "ωB97M-V against r²SCAN+rVV10": {"on_each_member's_sign": {"agree": 3, "disagree": 0}, "on_each_pair's_order": {"agree": 2, "disagree": 0, "too_close_to_tell": 1}, "mean_difference": 0.253, "mean_absolute_difference_as_percent_of_the_mean_size": 27.0, "mean_absolute_difference_in_changes_between_members_as_percent_of_their_mean_size": 12.5}, "RPBE against r²SCAN+rVV10": {"on_each_member's_sign": {"agree": 0, "disagree": 4}, "on_each_pair's_order": {"agree": 3, "disagree": 2, "too_close_to_tell": 1}, "mean_difference": 1.47, "mean_absolute_difference_as_percent_of_the_mean_size": 167.3, "mean_absolute_difference_in_changes_between_members_as_percent_of_their_mean_size": 166.5}}}, {"quantity": "the adsorption energy, in eV", "methods_and_checks": ["Plane-wave PAW DFT on slabs in the DFT code, with no zero-point terms. A learned potential proposed the structures, r²SCAN+rVV10 converged them, and any other method is a single point on those. This sort of step missed our check against measurements. Against 4 measured apparent activation energies, of silanes with silica's OH and of water with Al–CH₃, with zero-point terms added, r²SCAN+rVV10 was off by 0.27 eV on average (31% of their mean size), and too low in 2. On the same structures the error was 0.26 eV (30%) in HSE06-D3(BJ), 0.28 eV (33%) in rev-vdW-DF2, 0.48 eV (56%) in RPBE. Of 5 differences over 0.3 eV between those cases, r²SCAN+rVV10 had the right sign in 3, and was off by 0.45 eV (55%) on average. One reference was measured in supercritical CO₂, and one is our slope through two measured rates. No barrier of a metal precursor, or on a nitride, was checked. As a rough test of energies, one molecule's ligand exchanges in r²SCAN+rVV10 released this share of a whole cycle's measured heat, which includes the film's condensation: 72% for Al₂O₃. RPBE has no dispersion term, so can put a state that dispersion binds, as it does a large adsorbed molecule, far too high. The methods' agreement is therefore also counted without it."], "members": [{"member": "InMe₂(OiPr) monomer", "r²SCAN+rVV10": -2.79, "HSE06-D3(BJ)": -2.81, "rev-vdW-DF2": -2.24, "RPBE": -0.58, "ωB97M-V": -2.83}, {"member": "InMe₂(dmp)", "note": "Its own record lists a doubt. Its path starts with a bond already parted, so its barrier may be only a later part's.", "r²SCAN+rVV10": -1.46, "HSE06-D3(BJ)": -1.59, "rev-vdW-DF2": -1.2, "RPBE": 0.2}, {"member": "InMe₂Cl monomer", "note": "Its own record lists a doubt.", "r²SCAN+rVV10": -2.19, "HSE06-D3(BJ)": -2.25, "rev-vdW-DF2": -1.75, "RPBE": -0.56, "ωB97M-V": -2.21}, {"member": "InMe₃", "note": "Its own record lists a doubt. Its largest rise ends at a product far above its lowest.", "r²SCAN+rVV10": -1.56, "HSE06-D3(BJ)": -1.59, "rev-vdW-DF2": -1.18, "RPBE": -0.02, "ωB97M-V": -1.56}], "agreement": {"margin": 0.03, "all methods but RPBE": {"on_each_member's_sign": {"agree": 4, "disagree": 0}, "on_each_pair's_order": {"agree": 5, "disagree": 0, "too_close_to_tell": 1}}, "all methods": {"on_each_member's_sign": {"agree": 2, "disagree": 1, "too_close_to_tell": 1}, "on_each_pair's_order": {"agree": 4, "disagree": 0, "too_close_to_tell": 2}}, "HSE06-D3(BJ) against r²SCAN+rVV10": {"on_each_member's_sign": {"agree": 4, "disagree": 0}, "on_each_pair's_order": {"agree": 5, "disagree": 0, "too_close_to_tell": 1}, "mean_difference": -0.06, "mean_absolute_difference_as_percent_of_the_mean_size": 3.0, "mean_absolute_difference_in_changes_between_members_as_percent_of_their_mean_size": 7.8}, "rev-vdW-DF2 against r²SCAN+rVV10": {"on_each_member's_sign": {"agree": 4, "disagree": 0}, "on_each_pair's_order": {"agree": 5, "disagree": 0, "too_close_to_tell": 1}, "mean_difference": 0.407, "mean_absolute_difference_as_percent_of_the_mean_size": 20.4, "mean_absolute_difference_in_changes_between_members_as_percent_of_their_mean_size": 20.1}, "ωB97M-V against r²SCAN+rVV10": {"on_each_member's_sign": {"agree": 3, "disagree": 0}, "on_each_pair's_order": {"agree": 3, "disagree": 0}, "mean_difference": -0.02, "mean_absolute_difference_as_percent_of_the_mean_size": 0.9, "mean_absolute_difference_in_changes_between_members_as_percent_of_their_mean_size": 3.3}, "RPBE against r²SCAN+rVV10": {"on_each_member's_sign": {"agree": 2, "disagree": 1, "too_close_to_tell": 1}, "on_each_pair's_order": {"agree": 5, "disagree": 0, "too_close_to_tell": 1}, "mean_difference": 1.76, "mean_absolute_difference_as_percent_of_the_mean_size": 88.0, "mean_absolute_difference_in_changes_between_members_as_percent_of_their_mean_size": 44.2}}}, {"quantity": "the reaction energy, in eV", "methods_and_checks": ["Plane-wave PAW DFT on slabs in the DFT code, with no zero-point terms. A learned potential proposed the structures, r²SCAN+rVV10 converged them, and any other method is a single point on those. This sort of step missed our check against measurements. Against 4 measured apparent activation energies, of silanes with silica's OH and of water with Al–CH₃, with zero-point terms added, r²SCAN+rVV10 was off by 0.27 eV on average (31% of their mean size), and too low in 2. On the same structures the error was 0.26 eV (30%) in HSE06-D3(BJ), 0.28 eV (33%) in rev-vdW-DF2, 0.48 eV (56%) in RPBE. Of 5 differences over 0.3 eV between those cases, r²SCAN+rVV10 had the right sign in 3, and was off by 0.45 eV (55%) on average. One reference was measured in supercritical CO₂, and one is our slope through two measured rates. No barrier of a metal precursor, or on a nitride, was checked. As a rough test of energies, one molecule's ligand exchanges in r²SCAN+rVV10 released this share of a whole cycle's measured heat, which includes the film's condensation: 72% for Al₂O₃. RPBE has no dispersion term, so can put a state that dispersion binds, as it does a large adsorbed molecule, far too high. The methods' agreement is therefore also counted without it."], "members": [{"member": "InMe₂(OiPr) monomer", "r²SCAN+rVV10": -2.42, "HSE06-D3(BJ)": -2.38, "rev-vdW-DF2": -1.99, "RPBE": -0.89, "ωB97M-V": -2.35}, {"member": "InMe₂(dmp)", "note": "Its own record lists a doubt. In RPBE another of its products lies lower. Its path starts with a bond already parted, so its barrier may be only a later part's.", "r²SCAN+rVV10": -2.21, "HSE06-D3(BJ)": -2.23, "rev-vdW-DF2": -1.82, "RPBE": -0.32}, {"member": "InMe₂Cl monomer", "note": "Its own record lists a doubt.", "r²SCAN+rVV10": -2.19, "HSE06-D3(BJ)": -2.25, "rev-vdW-DF2": -1.95, "RPBE": -1.41, "ωB97M-V": -2.09}, {"member": "InMe₃", "note": "Its own record lists a doubt. Its largest rise ends at a product far above its lowest.", "r²SCAN+rVV10": -2.13, "HSE06-D3(BJ)": -2.14, "rev-vdW-DF2": -1.93, "RPBE": -1.34, "ωB97M-V": -2.01}], "agreement": {"margin": 0.03, "all methods but RPBE": {"on_each_member's_sign": {"agree": 4, "disagree": 0}, "on_each_pair's_order": {"agree": 3, "disagree": 1, "too_close_to_tell": 2}}, "all methods": {"on_each_member's_sign": {"agree": 4, "disagree": 0}, "on_each_pair's_order": {"agree": 1, "disagree": 3, "too_close_to_tell": 2}}, "HSE06-D3(BJ) against r²SCAN+rVV10": {"on_each_member's_sign": {"agree": 4, "disagree": 0}, "on_each_pair's_order": {"agree": 5, "disagree": 0, "too_close_to_tell": 1}, "mean_difference": -0.0125, "mean_absolute_difference_as_percent_of_the_mean_size": 1.5, "mean_absolute_difference_in_changes_between_members_as_percent_of_their_mean_size": 34.8}, "rev-vdW-DF2 against r²SCAN+rVV10": {"on_each_member's_sign": {"agree": 4, "disagree": 0}, "on_each_pair's_order": {"agree": 3, "disagree": 1, "too_close_to_tell": 2}, "mean_difference": 0.315, "mean_absolute_difference_as_percent_of_the_mean_size": 14.1, "mean_absolute_difference_in_changes_between_members_as_percent_of_their_mean_size": 94.4}, "ωB97M-V against r²SCAN+rVV10": {"on_each_member's_sign": {"agree": 3, "disagree": 0}, "on_each_pair's_order": {"agree": 3, "disagree": 0}, "mean_difference": 0.0967, "mean_absolute_difference_as_percent_of_the_mean_size": 4.3, "mean_absolute_difference_in_changes_between_members_as_percent_of_their_mean_size": 17.2}, "RPBE against r²SCAN+rVV10": {"on_each_member's_sign": {"agree": 4, "disagree": 0}, "on_each_pair's_order": {"agree": 2, "disagree": 3, "too_close_to_tell": 1}, "mean_difference": 1.25, "mean_absolute_difference_as_percent_of_the_mean_size": 55.8, "mean_absolute_difference_in_changes_between_members_as_percent_of_their_mean_size": 457.3}}}]}